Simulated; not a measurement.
{"step": "Si2* → 2 Si*", "face": "Ir(111)", "about": "Part of a survey of atoms and small clusters of C, B, Si and P, some with N or O, which a precursor or co-reactant might leave in the thermal atomic layer deposition of Ir on itself. The slab was cut from the crystal at rev-vdW-DF2's lattice (a = 3.859 Å), and is 11.1 Å thick, with its lowest 67% of atoms held. In rev-vdW-DF2's tests of this slab with Cl, CO and an adatom, a finer k-mesh than the energies' moved an energy of adsorption by up to 0.02 eV (1.0%), a wider cell (where the site was the same) by 0.05 eV (2.3%), and more held layers by 0.06 eV (2.9%), where the percentages are of those energies' mean size.", "method": "Plane-wave PAW DFT in our DFT code. rev-vdW-DF2 made the structures and vibrations, from starts that learned potentials proposed, and r²SCAN+rVV10, optB88-vdW and RPBE are single points on those structures. optB88-vdW is close kin to rev-vdW-DF2, so their agreement shows little, and RPBE has no dispersion, so it binds large fragments too weakly. A star marks what is adsorbed. Each fragment is alone in its cell on a clean face, where a film that grows is crowded and rough. Energies are electronic, with no zero-point energy unless they say so. The slab is Ir96, with its lowest 64 atoms held, in a cell of 1.03 nm² by 25 Å, with a dipole correction. Its k-mesh is 2×2 shifted for structures and 3×3 shifted for energies, which are extrapolated from a Gaussian smearing of 0.2 eV. Each energy had a search for lower electronic states. rev-vdW-DF2's also tested for a magnet, and the other methods have spin only where it found one. Wavenumbers are with the slab held still, so by the reduced mass the stretch of a bond to one of its atoms is too low, by up to about half where that atom is much the lighter. Reactants and products are each at their lowest found, and apart, from runs that aren't among those timed here. Atoms count as bonded within 1.22 times the sum of their covalent radii plus 0.1 Å, and hollows of different stacking aren't told apart.", "search": "The learned potential PET-MAD began 18 scans and 40 guesses with the bonds half made, and refined the lowest, which it also tried at 24 other places. Another learned potential climbed from 32 copies of the lowest tops. DFT tried 1 of the lowest paths, and a lower one may exist. Moves between sites and conformers are taken to be faster than the step. One calculator jumped between all these structures, which is the likely cause of any warning on its trajectory's energy.", "known_errors": ["Against 15 barriers of small molecules on Ru, Rh, Ir and NiAl, derived from measurements (three are those of functionals that match molecular beams, one of them RPBE), the mean absolute error was 0.41 eV (46% of the mean size) in rev-vdW-DF2, 0.50 (55%) in r²SCAN+rVV10, 0.35 (39%) in optB88-vdW and 0.16 (18%) in RPBE. On average rev-vdW-DF2 put the 7 from the gas 0.56 eV (77%) too low, the 5 splittings on the surface 0.29 eV (31%) too low and the 3 recombinations 0.28 eV (22%) too high. In rev-vdW-DF2, 29 differences between them of over 0.2 eV (0.87 on average) were 58% off, and 86% had the right sign. So rev-vdW-DF2 missed our pass mark (0.2 eV and 25%, with differences under 50% off and 85% right in sign). RPBE met it. Trends between faces are barely tested. No measured case had a halogen, a precursor or a large ligand, or was on Mo or a silicide.", "No measured case had B, Si, P, a bare cluster or a C–C scission, and the error in an energy of formation grows with each atom.", "A random 162 steps were searched again on PET-MAD alone, about three times as hard and from another seed. In rev-vdW-DF2 its top was over 0.1 eV lower (about 14% of a typical barrier) in 24, and that much higher in 11. Only 10 of the lower ones were converged saddles that lead to the products, and those were at most 0.5 eV lower.", "As a test of the program alone, VASP made r²SCAN+rVV10 single points on the same structures for 1099 steps of smaller fragments without spin. Its barriers differed from our DFT code's by a mean 0.004 eV (0.6% of their mean size), and by at most 0.03."], "outcome": "The top is a saddle that was converged on DFT's forces, with a negative curvature along its mode. DFT relaxations from its two sides gave the structures before and after it. Those could stop at 0.05 eV/Å, so either may be a shelf and no true minimum. The Si–Si distance is already 2.98 Å in the minimum before this saddle, which is past what counts as a bond. ", "rates": {"about": "By transition-state theory, at kT/h over the highest in free energy of the top and the two sides, with no tunnelling, diffusion or count of equivalent paths. Where two fragments meet, a constant is per site, and is to be multiplied by both coverages. The adsorbate's atoms vibrate harmonically on a rigid slab, with imaginary modes and those under 50 cm⁻¹ raised to that, which understates the entropy of what is loosely bound.", "°C": [200, 300, 400], "backward": {"rev-vdW-DF2_zero_point_change_to_the_top_eV": -0.01, "rev-vdW-DF2_prefactor_over_the_top_at_300_°C_per_s": "4.5e+12", "log10_rate_constant_per_s": {"rev-vdW-DF2": [9.3, 9.9, 10.3], "r²SCAN+rVV10": [8.3, 9.1, 9.6], "optB88-vdW": [9.4, 10.0, 10.4], "RPBE": [9.4, 10.0, 10.4], "range": [1.1, 0.9, 0.8], "range_without_RPBE": [1.1, 0.9, 0.8]}}}, "in_rev-vdW-DF2": {"apart": {"Si*": "Si to 3 Ir"}, "along_the_path": {"before": {"eV_against_the_top_on_the_structures_mesh": -0.18, "parting_Si1–Si2_Å": 2.98, "bonded": "Si to 3 Ir (×2)"}, "top": {"eV_against_the_top_on_the_structures_mesh": 0.0, "parting_Si1–Si2_Å": 3.55, "bonded": "Si to 3 Ir; Si to 4 Ir"}, "after": {"eV_against_the_top_on_the_structures_mesh": -0.21, "parting_Si1–Si2_Å": 4.19, "bonded": "Si to 3 Ir (×2)"}}, "at_the_top": {"bonds_to_the_slab_Å": {"Si1–Ir(s)": [2.36, 2.37, 2.37], "Si2–Ir(s)": [2.32, 2.32, 2.93, 3.0]}, "bader_charge_e": 1.87, "bader_charges_e": {"Si1": 0.96, "Si2": 0.91}, "work_function_eV": {"clean": 5.75, "with_it": 5.41}, "d_band_centre_of_the_bonded_atoms_when_clean_eV": -2.13, "largest_move_of_a_slab_atom_Å": 0.13, "wavenumbers_cm-1": "109i 212 217 252 339 348", "structure_Å": "Si1 0.00 0.00 1.77; Si2 1.40 -3.26 1.88; Ir(s) -1.41 -0.84 0.06; Ir(s) 1.46 -0.84 0.11; Ir(s) 0.03 1.63 0.06; Ir(s) -0.05 -3.21 0.06; Ir(s) 1.39 -5.54 0.04; Ir(s) 2.84 -3.20 0.06"}}, "notes": ["Si2* has no energy, as it relaxed to 2 Si*."], "run_times": ["a search for a fragment's poses with the learned potential PET-MAD (98 atoms): 143 s on 16 vCPUs (AMD EPYC).", "a search for a step's saddles with the learned potential PET-MAD (98 atoms): 1,238 s on 16 vCPUs (Intel Xeon).", "rev-vdW-DF2 search for a saddle and its ends in our DFT code, with the learned potential PET-MAD choosing the steps, 2 runs (98 atoms): 224 to 1,256 s each on 16 vCPUs (AMD EPYC, Intel Xeon).", "rev-vdW-DF2 relaxation of a slab in our DFT code (96 atoms): 58 s on 16 vCPUs (AMD EPYC).", "rev-vdW-DF2 single point on a slab in our DFT code, with a search for lower electronic states, 3 runs (96 to 98 atoms): 31 to 558 s each on 16 vCPUs (AMD EPYC).", "r²SCAN+rVV10 single point on a slab in our DFT code, with a search for lower electronic states, 2 runs (96 to 98 atoms): 200 to 205 s each on 16 vCPUs (AMD EPYC).", "optB88-vdW single point on a slab in our DFT code, with a search for lower electronic states, 2 runs (96 to 98 atoms): 49 to 88 s each on 16 vCPUs (AMD EPYC, Intel Xeon).", "RPBE single point on a slab in our DFT code, with a search for lower electronic states, 2 runs (96 to 98 atoms): 52 to 59 s each on 16 vCPUs (AMD EPYC).", "searches for saddles and their ends with a learned potential, and not DFT (98 atoms): 17 s on one shared H100.", "rev-vdW-DF2 force constants of an adsorbate by finite differences in our DFT code (98 atoms): 783 s on 16 vCPUs (Intel Xeon)."]}